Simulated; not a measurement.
{"formula": "Cs2ZrBr2F4", "space_group": "I4/mmm", "property": "band gap", "method": {"name": "HSE06, without phonons or spin–orbit coupling, but for the values that name the coupling", "program": "dft"}, "notes": ["HSE06's band edges were sought on its k-mesh, at points where the ground state's bands lie at or near their edges, and where its own levels pointed to a narrower gap. So a place that symmetry doesn't fix is usually taken from those bands, and is only rough.", "The change that spin–orbit coupling makes to the gap is from HSE06 made self-consistent with it.", "Coordinates of k are in the reciprocal axes of the conventional cell."], "structure": {"cell": {"a": 7.185, "c": 8.925}, "sites": [["Cs", "4d", 0, 0.5, 0.25], ["Zr", "2a", 0, 0, 0], ["Br", "4e", 0, 0, 0.2982], ["F", "8h", 0.1964, 0.1964, 0]], "relaxed_in": "r²SCAN+rVV10", "starting_structure": "a calculated one from the Alexandria database"}, "values": {"band_gap_eV": 5.74, "gap_type": "indirect, but nearly direct", "valence_top_at": "Γ", "conduction_bottom_at": "near k = (0.06, 0, 0.28)", "least_direct_gap_eV": 5.76, "least_direct_gap_at": "Γ", "band_gap_with_spin_orbit_eV": 5.63, "conduction_bottom_with_spin_orbit_at": "near k = (0, 0, 0.25)", "least_direct_gap_with_spin_orbit_eV": 5.64}, "ground_state": {"method": "r²SCAN+rVV10", "program": "dft", "energy_above_hull_meV_per_atom": 97, "band_gap_eV": 4.85, "magnetic_order": "none"}, "notes_on_the_results": {"notes": ["At their nearest, the two edges' k-points lie 0.20 Å⁻¹ apart."], "on_the_method": {"known_error": "In our tests on ten ionic halides to which it gave 4 to 6 eV, HSE06 was 1.1 to 2.6 eV narrower than the measured band gap."}}, "run_times": {"this_property": ["HSE06 single point with band energies (9 atoms, 3×3×3 k-mesh, bands at 5 k-points): 9 s on 16 vCPUs (Intel Xeon).", "r²SCAN+SOC single point with band energies (9 atoms, 3×3×3 k-mesh, with a search for the band edges over many further k-points): 5 s on 16 vCPUs (Intel Xeon).", "HSE06+SOC single point with band energies (9 atoms, 3×3×3 k-mesh, bands at 2 k-points): 43 s on 16 vCPUs (Intel Xeon).", "r²SCAN single point, 2 runs (9 atoms): 5 s (75 k-points) and 8 s (192 k-points) on 4 vCPUs (Intel Xeon).", "r²SCAN single point with band energies, 2 runs (9 atoms, 75 k-points): 7 s (bands at 14 k-points) and 8 s (bands at 35 k-points) on 4 vCPUs (Intel Xeon).", "Together these used 17 vCPU-minutes."]}}